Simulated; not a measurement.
{"material": "P2₁/m MoTe₂(001) on P6₃/mmc Zr(10-10)", "family": "joints between two conductors", "design": {"substrate": "Zr", "film": "MoTe2 P2_1/m", "fit": 1}, "method": "One abrupt interface between two stoichiometric slabs in vacuum, at 0 K, with the film strained to the substrate. Indices are on the axes of each space group's standard setting. Each crystal was relaxed beforehand in r²SCAN+rVV10 in VASP. The learned potential PET-MAD ranked its faces and endings, and with D3 chose the arrangement, and but for magnetic metals and some other magnets set the film's thinning and inner displacements and each slab's far face, which DFT holds as they are. r²SCAN+rVV10 in our DFT code (PAW, 480 eV, dipole correction) relaxed up to 6 Å on each side of the interface, and the same atoms of each slab alone, for up to three pairs of endings. The values are those of the pair with the highest work of separation less the cost of its two cuts, which is the potential's less what the bare slabs gain in DFT.", "check_against_measurements": {"summary": "The works were compared with published values for 30 pairs. The 6 pairs of solid elements, whose values rest on estimated surface energies, were 0.27 J/m² off (root mean square), but the 24 of a metal on a carbide, nitride or boride, mostly measured as liquid drops and then raised by 28% (the median by which the solid metals' calculated surface energies exceed their liquids' measured surface tensions), were 1.3 J/m² too high on average, and their differences hardly beat predicting none (1.15 against 1.26 J/m²). The work functions of 41 faces, nearly all of elements, were 0.31 eV off, and 0.11 eV too low on average. Works between other compounds, and the distance, are unchecked. About a fifth of the library was added after this comparison: most of its magnets, ordered alloys and semimetals, every crystal of over 24 atoms, and those with Pr, Nd or a noble gas.", "properties": {"work of separation": {"bar": "missed, with an error in a change of 1.18 J/m², against a bar of 0.45 and 1.44 for predicting no change", "least_change_taken_as_resolved": "1.45 J/m²"}, "contact potential": {"bar": "missed, with an error in a change of 0.41 eV, against a bar of 0.30 and 0.82 for predicting no change", "least_change_taken_as_resolved": "0.45 eV"}}}, "warnings": ["Nothing tests whether the two crystals would react, or whether this interface could be grown. Other faces, endings or oxygen contents can give very different values."], "caution": "Some of these results are doubtful; see the notes after them.", "substrate": {"formula": "Zr", "space_group": "P6_3/mmc", "lattice_lengths_A": [3.236, 3.236, 5.14], "face": "(10-10)", "cells_in_the_ending": 1, "outer_planes_before_relaxing": "Zr, Zr at 0.9 Å, Zr at 2.8 Å", "bare_work_function_eV": 3.86}, "film": {"formula": "MoTe2", "space_group": "P2_1/m", "lattice_lengths_A": [6.331, 3.497, 14.167], "face": "(001)", "cells_in_the_ending": 1, "outer_planes_before_relaxing": "Te, Te at 0.6 Å, Mo₂ at 2.1 Å", "note": "The lattice lengths are the unstrained crystal's, and the bare levels the strained film's.", "bare_work_function_eV": 4.68}, "fit": "3 cells of MoTe₂(001) on 4 of Zr(10-10), with [100] along [1-210], in 66.5 Å² and 76 atoms; the film is strained by +2.2% and −2.0% in the plane and +0.3% along its normal", "values": {"work_of_separation_J_per_m2": 1.86, "shortest_distance_across_A": 2.82, "contact_potential_eV": 0.82}, "standard_errors": {"contact_potential_eV": 0.01}, "definitions": {"work_of_separation_J_per_m2": "The energy to part the interface into two relaxed slabs, with the film still strained.", "shortest_distance_across_A": "The shortest distance between an atom of the substrate and one of the film.", "contact_potential_eV": "The film's work function less the substrate's, on the bare faces that join.", "standard_errors": "Rough allowances for tied endings, a field in a slab, charge in r²SCAN's bands or a semimetal's gap on the k-mesh. They aren't statistical, and leave out the method's own error."}, "search": ["the learned potential PET-MAD, with D3's dispersion, relaxed 32 placings of 2 pairs of endings, and has a work of separation of 2.01 J/m² for this one", "Zr ends, before relaxing and in one cell of its face, in Zr, Zr at 0.9 Å, Zr at 2.8 Å", "MoTe₂ ends, before relaxing and in one cell of its face, in Te, Te at 0.6 Å, Mo₂ at 2.1 Å"], "other_endings": ["in the same DFT with MoTe₂ ending in another arrangement of the same planes, which ranks 0.01 J/m² behind: contact potential +0.84 eV and work of separation 1.85 J/m² (its joined cell's furthest atom, of Te, moved 0.44 Å)", "another pair of endings ties with the first, in this ranking or in the potential's alone, so its values could have come first"], "bonding": "shortest distance across 2.82 Å (Te–Zr, the film's atom first); contacts within 1.17 times their covalent radii and 0.7 Å of both atoms' shortest: Te–Zr 21.0 per nm² at 2.82–3.29 Å", "structure": {"cell_A": [[6.473, 0.0, 0.0], [0.0, 10.28, 0.0], [0.0, 0.0, 38.4]], "symbols": "Zr Zr Zr Zr Zr Zr Zr Zr Zr Zr Zr Zr Zr Zr Zr Zr Zr Zr Zr Zr Zr Zr Zr Zr Zr Zr Zr Zr Zr Zr Zr Zr Zr Zr Zr Zr Zr Zr Zr Zr Te Te Mo Mo Te Te Te Te Mo Mo Te Te Te Te Mo Mo Te Te Te Te Mo Mo Te Te Te Te Mo Mo Te Te Te Te Mo Mo Te Te", "substrate_atoms": 40, "positions_from_the_learned_potential_A": [[3.22, 3.86, 6.74], [1.6, 1.29, 7.63], [1.61, 3.86, 9.43], [6.47, 1.29, 10.34], [3.24, 3.86, 12.2], [1.62, 1.28, 13.13], [1.61, 3.85, 15.03], [6.47, 1.29, 15.94], [3.33, 3.85, 18.01], [1.75, 0.75, 18.77], [3.22, 9.0, 6.74], [1.6, 6.43, 7.63], [1.61, 9.0, 9.43], [6.47, 6.43, 10.34], [3.24, 9.0, 12.2], [1.62, 6.43, 13.13], [1.63, 8.99, 14.96], [6.47, 6.41, 15.94], [3.44, 9.0, 17.42], [1.75, 6.95, 18.76], [6.46, 3.86, 6.74], [4.84, 1.29, 7.63], [4.85, 3.86, 9.43], [3.23, 1.29, 10.34], [6.47, 3.86, 12.2], [4.85, 1.28, 13.13], [4.88, 3.85, 15.1], [3.22, 1.32, 15.93], [0.14, 3.85, 17.9], [4.8, 1.24, 18.68], [6.46, 9.0, 6.74], [4.84, 6.43, 7.63], [4.85, 9.0, 9.43], [3.23, 6.43, 10.34], [6.47, 9.0, 12.2], [4.85, 6.43, 13.13], [4.86, 8.99, 14.84], [3.21, 6.38, 15.93], [6.39, 9.0, 17.56], [4.8, 6.48, 18.67], [2.79, 5.55, 31.66], [6.01, 3.84, 31.07], [3.5, 3.84, 29.71], [1.16, 5.55, 29.51], [5.11, 5.55, 28.17], [1.86, 3.84, 27.56], [5.74, 3.85, 24.65], [2.58, 5.59, 24.11], [5.07, 5.55, 22.68], [1.02, 3.87, 22.61], [3.46, 3.85, 21.08], [0.25, 5.43, 20.59], [2.79, 8.98, 31.66], [6.01, 7.27, 31.07], [3.5, 7.27, 29.71], [1.16, 8.98, 29.51], [5.11, 8.98, 28.17], [1.86, 7.27, 27.56], [5.84, 7.27, 24.6], [2.56, 8.98, 24.08], [5.11, 8.98, 22.66], [1.03, 7.27, 22.48], [3.48, 7.29, 21.19], [0.21, 8.98, 20.46], [2.79, 2.13, 31.66], [6.01, 0.41, 31.07], [3.5, 0.41, 29.71], [1.16, 2.13, 29.51], [5.11, 2.13, 28.17], [1.86, 0.42, 27.56], [5.83, 0.42, 24.59], [2.57, 2.11, 24.1], [5.07, 2.14, 22.68], [1.03, 0.39, 22.48], [3.48, 0.4, 21.2], [0.27, 2.26, 20.61]], "relaxed_positions_A": [[3.22, 3.86, 6.74], [1.6, 1.29, 7.63], [1.61, 3.86, 9.43], [6.47, 1.29, 10.34], [3.24, 3.86, 12.2], [1.62, 1.28, 13.13], [1.6, 3.85, 15.03], [6.46, 1.3, 15.96], [3.45, 3.85, 18.05], [1.74, 0.99, 18.69], [3.22, 9.0, 6.74], [1.6, 6.43, 7.63], [1.61, 9.0, 9.43], [6.47, 6.43, 10.34], [3.24, 9.0, 12.2], [1.62, 6.43, 13.13], [1.66, 9.0, 14.93], [6.46, 6.41, 15.96], [3.43, 8.99, 17.47], [1.75, 6.72, 18.69], [6.46, 3.86, 6.74], [4.84, 1.29, 7.63], [4.85, 3.86, 9.43], [3.23, 1.29, 10.34], [6.47, 3.86, 12.2], [4.85, 1.28, 13.13], [4.89, 3.85, 15.09], [3.21, 1.33, 15.93], [0.25, 3.85, 17.99], [4.82, 1.24, 18.63], [6.46, 9.0, 6.74], [4.84, 6.43, 7.63], [4.85, 9.0, 9.43], [3.23, 6.43, 10.34], [6.47, 9.0, 12.2], [4.85, 6.43, 13.13], [4.87, 9.0, 14.86], [3.21, 6.38, 15.93], [6.56, 8.99, 17.61], [4.82, 6.47, 18.63], [2.79, 5.56, 31.83], [6.02, 3.85, 31.24], [3.5, 3.85, 29.88], [1.17, 5.56, 29.68], [5.12, 5.56, 28.35], [1.87, 3.85, 27.73], [5.7, 3.85, 24.74], [2.53, 5.59, 24.16], [5.0, 5.51, 22.74], [0.97, 3.86, 22.69], [3.41, 3.85, 21.14], [0.2, 5.46, 20.69], [2.79, 8.99, 31.83], [6.02, 7.28, 31.24], [3.5, 7.28, 29.88], [1.17, 8.99, 29.68], [5.12, 8.99, 28.35], [1.87, 7.28, 27.73], [5.78, 7.29, 24.62], [2.58, 8.99, 24.1], [5.07, 8.99, 22.65], [0.99, 7.32, 22.53], [3.46, 7.26, 21.18], [0.19, 8.99, 20.48], [2.79, 2.14, 31.83], [6.02, 0.42, 31.24], [3.5, 0.42, 29.88], [1.17, 2.14, 29.68], [5.12, 2.13, 28.35], [1.87, 0.43, 27.73], [5.78, 0.41, 24.62], [2.53, 2.11, 24.16], [5.0, 2.2, 22.74], [0.99, 0.38, 22.53], [3.47, 0.44, 21.18], [0.2, 2.25, 20.69]], "largest_force_eV_per_A": 0.066}, "notes_on_the_results": {"warnings": ["MoTe₂ has few states at its Fermi level, which its faces, strain or doping can therefore move, and it's calculated without spin–orbit coupling."]}, "run_times": ["structure search with the learned potential PET-MAD and D3 (76 atoms): 115 s on 16 vCPUs (AMD EPYC).", "r²SCAN+rVV10 relaxation of a slab in our DFT code, 5 runs (36 to 76 atoms): 81 to 322 s each on 16 vCPUs (AMD EPYC, Intel Xeon).", "r²SCAN+rVV10 single point of a slab in our DFT code, 2 runs (76 atoms): 150 to 215 s each on 60 vCPUs (AMD EPYC).", "r²SCAN+rVV10 single point of a slab in our DFT code, 3 runs (36 to 40 atoms): 80 to 170 s each on 16 vCPUs (AMD EPYC, Intel Xeon)."]}